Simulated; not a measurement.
{"formula": "YZn3As3", "space_group": "Pnma", "property": "relaxed structure and formation energy", "method": {"name": "r²SCAN", "program": "dft", "known_error": "On compounds other than oxides and halides in our tests, it missed measured formation enthalpies by 0.06 eV per atom and volumes by 1.6% on average. Its competing phases and elements may have used any of our builds. Put on one zero, their energies agreed within 0.13 meV per atom in nine of ten, but about one magnetic run in fifty ended in another state."}, "notes": ["A learned potential took the relaxation's first steps, and DFT finished it. No distortion of lower symmetry was looked for, except any that an order of spins or orbitals brings, so the crystal may be unstable against one.", "The hull is built from a list of measured and predicted phases of these elements, in the same method. Most of those were relaxed by a learned potential and then loosely by DFT, which in a few left the potential's cell as it was.", "In our tests the cohesive energies of 22 transition metals missed by 0.4 eV per atom on average, and a compound carries its elements' errors in proportion.", "A label such as Zn1 counts that element's sites, in the structure's order.", "The formation energy is relative to hcp Y (ferromagnetic in r²SCAN, unlike the real metal; the moments lower that metal by about 40 meV per Y atom), hcp Zn and black As (not its usual form)."], "caution": "Some of these results are doubtful; see the notes after them.", "values": {"formation_energy_eV_per_atom": -0.624, "energy_above_hull_meV_per_atom": 56, "cohesive_energy_eV_per_atom": 3.07, "band_gap_eV": 0.34, "gap_is_direct": false, "least_direct_gap_eV": 0.43, "density_g_per_cm3": 5.97, "volume_Å3_per_atom": 20.27, "magnetic_order": "none", "dimensions_of_bonding": 3, "is_polar": false, "nearest_neighbours_Å": {"Zn–As": 2.45, "Y–As": 2.93}, "neighbours": {"Y": "7 As at 2.93 to 3.16 Å and 5 Zn at 3.29 to 3.59 Å", "Zn1": "4 As (2 at 2.48, 1 at 2.50 and 1 at 2.52 Å) and 1 Zn at 2.98 Å [ZnAs₄ tetrahedron, angles 101 to 117°]", "Zn2": "4 As (1 at 2.45, 2 at 2.46 and 1 at 2.75 Å), 2 Zn at 3.12 Å and 3 Y (1 at 3.29 and 2 at 3.48 Å) [ZnAs₄ tetrahedron, uneven bonds, angles 99 to 120°]", "Zn3": "4 As (2 at 2.52, 1 at 2.53 and 1 at 2.63 Å) and 5 Zn (2 at 2.77, 1 at 2.98 and 2 at 3.12 Å) [ZnAs₄ tetrahedron, angles 105 to 115°]", "As1": "5 Zn (3 at 2.52, 1 at 2.63 and 1 at 2.75 Å) and 2 Y at 3.16 Å", "As2": "4 Zn (2 at 2.46, 1 at 2.50 and 1 at 2.53 Å) and 2 Y at 2.98 Å", "As3": "3 Zn (1 at 2.45 and 2 at 2.48 Å) and 3 Y (2 at 2.93 and 1 at 3.13 Å)"}, "shortest_distances_of_other_pairs_Å": {"Y–Y": 4.0}, "lowest_mixture_of_other_formulas": [{"formula": "Zn3As2", "space_group": "I4_1/acd", "share_of_atoms": 0.714, "formation_energy_eV_per_atom": -0.221, "structure_is_from": "the Materials Project"}, {"formula": "YAs", "space_group": "Fm-3m", "share_of_atoms": 0.286, "formation_energy_eV_per_atom": -1.816, "structure_is_from": "the Materials Project"}], "energy_above_that_mixture_meV_per_atom": 52}, "structure": {"cell": {"a": 12.507, "b": 3.996, "c": 11.36}, "sites": [["Y", "4c", 0.1621, 0.25, 0.0598], ["Zn", "4c", 0.0557, 0.25, 0.7659], ["Zn", "4c", 0.2253, 0.25, 0.3413], ["Zn", "4c", 0.4332, 0.25, 0.9588], ["As", "4c", 0.1426, 0.25, 0.5653], ["As", "4c", 0.3566, 0.25, 0.7532], ["As", "4c", 0.4154, 0.25, 0.3917]], "relaxed_in": "r²SCAN", "before_relaxation": {"source": "a guess, made by putting other elements into another crystal's structure, and relaxing or resizing it with learned potentials", "space_group": "Pnma", "cell": {"a": 12.532, "b": 3.995, "c": 11.387}, "sites": [["Y", "4c", 0.1579, 0.25, 0.0588], ["Zn", "4c", 0.0565, 0.25, 0.7609], ["Zn", "4c", 0.2271, 0.25, 0.3382], ["Zn", "4c", 0.4331, 0.25, 0.958], ["As", "4c", 0.1434, 0.25, 0.5623], ["As", "4c", 0.3567, 0.25, 0.7521], ["As", "4c", 0.4168, 0.25, 0.3891]]}}, "notes_on_the_results": {"notes": ["With a gap as narrow as this crystal's, r²SCAN can put the wrong valley lowest, as it does in Ge.", "Through its 7 As, Y shares faces with 2 Y, edges with 2 Y and 7 Zn, and corners with 13 Zn. Through its 4 As, Zn1 shares edges with 3 Y and 1 Zn, and corners with 4 Y and 9 Zn (Zn–As–Zn 90 to 177°). Through its 4 As, Zn2 shares edges with 3 Y and 2 Zn, and corners with 3 Y and 8 Zn (Zn–As–Zn 90 to 177°). Through its 4 As, Zn3 shares edges with 1 Y and 5 Zn, and corners with 6 Y and 5 Zn (Zn–As–Zn 105 to 106°).", "The crystal lies 56 meV per atom above another structure of this formula, one built by analogy with a form of NdZn₃As₃, in space group Ama2. That structure has a formation energy of −0.681 eV per atom and 21.2 Å³ per atom, and is listed with 14 atoms in its primitive cell. On its own mesh of k-points, that structure's gap is 0.5 eV in r²SCAN (a full calculation, which looks between those k-points, may find it up to 1 eV narrower, or closed).", "The relaxed crystal is itself among the listed phases, one built by analogy with a form of LaZn₃As₃.", "No moments survive from a start with parallel spins.", "The band gap is indirect, from Γ to a point near k = (0.42, 0, 0). At their nearest, the two edges' k-points lie 0.21 Å⁻¹ apart. The least direct gap lies at a point near k = (0.33, 0, 0). Here k is in the reciprocal axes of the conventional cell.", "In r²SCAN, a gap as narrow as this crystal's is often half the real one, or less."]}, "run_times": {"relaxation_and_ground_state": ["The learned potential PET-MAD, first guess at the structure, which DFT may not use (28 atoms): 11 s on 4 vCPUs (AMD EPYC).", "r²SCAN single point, 3 runs (28 atoms): from 16 s (24 k-points, light settings) to 52 s (20 k-points, spin-polarised) on 4 vCPUs (Intel Xeon), summing to 97 s.", "r²SCAN single point, 2 runs (28 atoms): 11 s (84 k-points) and 25 s (96 k-points) on 16 vCPUs (Intel Xeon).", "r²SCAN relaxation (28 atoms, 40 k-points, 6 steps): 17 s on 16 vCPUs (Intel Xeon).", "r²SCAN single point with band energies, 3 runs (28 atoms, 40 k-points): from 21 s (bands at 16 k-points) to 29 s (bands at 66 k-points) on 16 vCPUs (Intel Xeon), summing to 74 s.", "Together these used 41 vCPU-minutes."]}}